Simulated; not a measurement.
{"formula": "C5H5AgClN3O3", "space_group": "P2_12_12", "property": "spin–orbit splittings at the band edges", "method": {"name": "r²SCAN with spin–orbit coupling", "program": "dft", "known_error": "In our tests on 11 semiconductors with no atom heavier than tellurium, r²SCAN's split-off energies were typically 5% under the measured ones (in Carrier and Wei, arXiv:cond-mat/0403409), while its gaps are usually too narrow, and its spin splittings have had only one test against measurement (Sakano et al., arXiv:1205.3005)."}, "notes": ["The bands, and so the gap, were made self-consistent with spin–orbit coupling, with no atom moved.", "Coordinates of k are in the reciprocal axes of the conventional cell.", "The remaining notes are on the crystal's structure and ground state.", "r²SCAN+rVV10 puts Cu's and Ag's filled d levels too high, so such a compound's gap is typically 0.6 to 1.1 eV too narrow, and can close."], "structure": {"cell": {"a": 7.677, "b": 13.062, "c": 8.171}, "sites": [["Ag", "4c", 0.1007, 0.2337, 0.2965], ["C", "4c", 0.085, 0.6528, 0.009], ["C", "4c", 0.1618, 0.5817, 0.2548], ["C", "4c", 0.1869, 0.5847, 0.9178], ["C", "4c", 0.2238, 0.0101, 0.9927], ["C", "4c", 0.2357, 0.0094, 0.8235], ["O", "4c", 0.1268, 0.3969, 0.5315], ["O", "4c", 0.1245, 0.9058, 0.3423], ["O", "4c", 0.1791, 0.7773, 0.5021], ["N", "4c", 0.0718, 0.6521, 0.1702], ["N", "4c", 0.2061, 0.5954, 0.7494], ["N", "4c", 0.2272, 0.86, 0.4376], ["H", "4c", 0.0949, 0.6162, 0.6902], ["H", "4c", 0.1461, 0.5834, 0.3861], ["H", "4c", 0.1465, 0.9537, 0.0575], ["H", "4c", 0.1678, 0.9517, 0.7526], ["H", "4c", 0.2599, 0.5314, 0.698], ["Cl", "4c", 0.0298, 0.2536, 0.9042]], "relaxed_in": "r²SCAN+rVV10", "starting_structure": "a measured one from the Crystallography Open Database"}, "values": {"r²SCAN_gap_without_the_coupling_eV": 2.71, "r²SCAN_gap_with_the_coupling_eV": 2.69, "valence_top_at": "near k = (0.17, 0, 0.5)", "conduction_bottom_at": "near k = (0.46, 0, 0)", "valence_spin_splitting_meV": 11, "valence_spin_splitting_coefficient_α_eV_Å": 0.06, "conduction_spin_splitting_meV": 2}, "ground_state": {"method": "r²SCAN+rVV10", "program": "dft", "energy_above_hull_meV_per_atom": 459, "magnetic_order": "none"}, "notes_on_the_results": {"notes": ["Without the coupling, neither edge is a threefold level that lies clear of the other bands, so no split-off energy is given.", "Spins at the valence edge: the band's two branches lie 11 meV apart. The edge lies 0.136 Å⁻¹ from the zone-boundary point k = (0, 0, 0.5), where time reversal makes them meet, and 7.0 meV higher than the band there. Near that point they part by 2αk, with a linear coefficient α of 0.06 eV Å across [0 0 1] and under 0.05 along it. The spins point towards the point or away from it, in a radial pattern, one way where k lies along [1 0 0] and the other way where it lies across that. Their component along any one axis makes up at most 46% of their squared length, with each direction of k weighted by its splitting squared. Rashba's pattern makes up 0% of the spins' squared length, with the same weights.", "Spins at the conduction edge: the band's two branches lie 1.9 meV apart. The edge lies 0.034 Å⁻¹ from the zone-boundary point k = (0.5, 0, 0), where time reversal makes them meet, and 2.9 meV lower than the band there. That is more than the splitting, so the edge has been moved by something else, and no linear coefficient describes it.", "The remaining notes are on the crystal's structure and ground state.", "Its volume ends 5% smaller than in the measured structure from which it began. The calculation leaves out thermal and zero-point expansion."]}, "run_times": {"this_property": ["r²SCAN single point, 2 runs (72 atoms): 15 s (18 k-points) and 33 s (75 k-points) on 16 vCPUs (AMD EPYC).", "r²SCAN single point with band energies, 3 runs (72 atoms, 18 k-points): from 19 s (bands at 7 k-points) to 28 s (bands at 20 k-points) on 16 vCPUs (AMD EPYC), summing to 75 s.", "r²SCAN+SOC single point with band energies (72 atoms, 18 k-points, with a search for the band edges over many further k-points): 6.5 min on 16 vCPUs (AMD EPYC).", "Together these used 2.3 vCPU-hours."]}}